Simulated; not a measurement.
{"formula": "Y2Ir4InSi3", "space_group": "P-4m2", "property": "optical response and colour of a metal", "method": {"name": "r²SCAN", "program": "dft", "known_error": "In our tests on 21 metals, its reflectance near 633 nm missed the measured one by 4 percentage points in the median, but by 19 to 28 in copper, TiN and AuAl₂, and in an earlier test by 38 in VN."}, "notes": ["The spectrum is that of independent particles, without local fields or spin–orbit coupling. The free electrons' damping isn't calculated, but taken as 0.1 eV. The transitions between bands are smeared by 0.1 eV, and their lifetimes, which would smooth peaks and dips, are left out.", "A reflectance is a flat surface's at normal incidence, and the colour is that of its mirror reflection in daylight. They and ε are means over polarisations. The film is free-standing and has that mean ε, and the sunlight is AM1.5G. The sphere is far smaller than the wavelength, and a value for a range is a mean over photon energy. The dip is the lowest clear local minimum from 390 to 750 nm, and its place is only rough.", "The lowest plasmon is taken as the first energy at which ε₁ rises through zero with an ε₂ under 2, or under 5 if that zero is sharp. The strongest peak of energy loss can lie far higher. Over 8 eV ε₁ often grazes zero, so the plasmon can be many eV wide, and another zero could have counted. Its energy hasn't been tested against measurement."], "values": {"unscreened_plasma_energy_of_free_electrons_eV": 3.96, "least_unscreened_plasma_energy_over_polarisations_eV": 3.19, "polarisation_of_plasmon_and_onset": "across c", "lowest_plasmon_eV": 18.66, "interband_onset_eV": null, "reflectance_percent": {"450 nm": 50, "550 nm": 49, "633 nm": 53, "650 nm": 54}, "permittivity_at_633_nm": {"ε1": 0.54, "ε2": 17}, "dip_in_reflectance": {"wavelength_nm": 570, "reflectance_percent": 49}, "interband_ε2": {"0.5 eV": 41, "0.75 eV": 36, "1 eV": 38, "1.25 eV": 25, "1.5 eV": 20, "2 eV": 16, "3 eV": 10, "5 eV": 7.6}, "colour_CIELAB": {"L*": 76, "a*": 0, "b*": 1, "C*": 1}, "sunlight_absorbed_by_an_opaque_piece_percent": 45, "daylight_through_a_10_nm_film_percent": 27, "width_of_hyperbolic_range_eV": 0.0, "absorption_of_a_small_sphere_in_water_um2_per_um3": {"400 to 700 nm": 17, "700 to 1350 nm": 5.8}, "mean_interband_ε2_from_800_to_2500_nm": 31}, "structure": {"cell": {"a": 4.123, "c": 10.321}, "sites": [["Y", "2g", 0, 0.5, 0.2421], ["Ir", "1a", 0, 0, 0], ["Ir", "1b", 0.5, 0.5, 0], ["Ir", "2g", 0, 0.5, 0.6521], ["In", "1c", 0.5, 0.5, 0.5], ["Si", "1d", 0, 0, 0.5], ["Si", "2g", 0, 0.5, 0.8767]], "relaxed_in": "r²SCAN", "starting_structure": "a guess, made by putting other elements into a known structure and scaling its cell"}, "ground_state": {"method": "r²SCAN", "program": "dft", "energy_above_hull_meV_per_atom": 91, "magnetic_order": "none"}, "notes_on_the_results": {"notes": ["The free electrons' plasma energy is 3.96 eV (4.3 across c and 3.2 along c). The plasmon is given for light polarised across c, where the crystal conducts best. That polarisation's ε₁ first rises through zero at 1.16 eV, but with an ε₂ of 15 that is too damped to count as a plasmon. The lowest zero that is sharp, or has little loss, is the plasmon at 18.66 eV.", "For light polarised across c, the ε₂ of the transitions between bands is already over 1 at 0.3 eV, the lowest energy that is looked at, so no onset is given. A clear window, in which it stays under 1 just above the plasmon, is looked for only where the plasmon lies under 5 eV.", "At 633 nm, by axis, ε is 4.5 + 19i across c and −7.4 + 14i along c. Depending on the polarisation, it reflects 49% across c and 61% along c, a contrast of 12 points.", "The absorption of a small sphere of it in water has no strong, clear peak between 0.5 and 5 eV, but rises to 49 μm² per μm³ by 5 eV. The sphere's plasmon needs ε₁ near −3.5 and a small ε₂.", "From 1.17 eV to 2.53 eV, ε₁ is negative for one polarisation and positive for another, and that is the widest of several such stretches. But to count as hyperbolic it has to be larger in size than ε₂ in both, and no such range is 0.05 eV wide. Within that stretch it comes nearest at 1.47 eV, where ε is 7.9 + 16i across c and −19 + 29i along c."]}, "run_times": {"this_property": ["r²SCAN single point with independent-particle optics (10 atoms, 384 k-points, 192-point k-mesh for the optics, 143 bands, k·p interpolation between the k-points): 91 s on 4 vCPUs (AMD EPYC)."]}}